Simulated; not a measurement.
{"formula": "CoNi2Pt", "space_group": "P4/mmm", "property": "magnetocrystalline anisotropy and orbital moments", "method": {"name": "r²SCAN with spin–orbit coupling, in the projected form, by second variation, summed by tetrahedra, without the spins' canting", "program": "dft", "known_error": "On 20 ferromagnetic metals in our tests, given their measured structures and orders, it had the measured easy direction for 16 and the anisotropy constant within a factor of two for 10, but another order can reverse its sign. r²SCAN has no unique form for spins that can tilt. On 60 random magnets with small cells, in the DFT code but with smearing, older PAW data and coarser k-meshes, the spin–orbit part in its multicollinear form, which we trust less, differed from the projected form's by a median of 21%, and had the other sign for 6."}, "notes": ["With so heavy an element, second variation can be a third off a self-consistent result.", "The anisotropy is for 0 K, and includes the dipolar energy. We haven't tested the orbital moments against measurements.", "The remaining notes are on the crystal's structure and ground state.", "r²SCAN puts the magnetic metals Cr, Fe and Co too low in energy beside many of their compounds, so one that has been made can seem unstable, most of all where that element is among its competing phases.", "r²SCAN can give a metal moments that are too large, or that the real one lacks, and can choose the wrong order."], "values": {"anisotropy_constant_MJ_per_m3": -3.21, "anisotropy_energy_meV_per_magnetic_atom": -0.32, "easy_plane_at_right_angles_to": "c", "direction_is_clear_of_the_k_point_error": true, "field_that_turns_it_out_of_the_plane_T": 8.3, "spin_magnetisation_T": 0.98, "orbital_moments_μB": {"spins along c": {"Co": 0.08, "Ni": 0.056, "Pt": 0.1}, "spins along a": {"Co": 0.098, "Ni": 0.034, "Pt": 0.111}}}, "structure": {"cell": {"a": 3.624, "c": 3.658}, "sites": [["Co", "1a", 0, 0, 0], ["Ni", "2e", 0, 0.5, 0.5], ["Pt", "1c", 0.5, 0.5, 0]], "relaxed_in": "r²SCAN", "starting_structure": "a calculated one from the Alexandria database"}, "ground_state": {"method": "r²SCAN", "program": "dft", "energy_above_hull_meV_per_atom": 14, "magnetic_order": "ferromagnetic"}, "notes_on_the_results": {"notes": ["Spin–orbit coupling is added to the collinear state by second variation. In r²SCAN the spin moments within atomic spheres are Co 2.10, Ni 0.91, Pt 0.39 μB. The magnetic atoms are taken to be those of Co and Ni.", "The spins lie in the plane at right angles to c. Along c they cost 0.321 meV per magnetic atom more, so K = −3.21 MJ/m³, to within about 0.11 from the k-points and how they are summed.", "In meV per magnetic atom, the energy along a less that along c is made of −0.320 from spin–orbit coupling in second variation with smearing, −0.004 from removing the smearing and +0.003 from the dipolar fields between the atoms (without a sample's shape). Half the change in each element's spin–orbit energy is Co +0.271, Ni +0.087, Pt −0.650. That splits what two elements cause together equally between them, and would add up to the first part if second order were exact.", "Orbital moments are means over a site's atoms, projected on orthogonalised (Löwdin) atomic orbitals, in second variation, and positive where parallel to the atom's spin.", "As a magnet it has no easy axis, and so no magnetic hardness.", "The dipolar part is summed over the spin density of the run without spin–orbit coupling. It leaves out each atom's field on itself, taking an atom to be all the points that lie nearest to it. With touching spheres as the atoms, it would be +0.002 meV per magnetic atom, in place of +0.003.", "In its projected form, r²SCAN sees the spin density only along the direction that is being tested, so a tilt of the spins away from that direction has no exchange field. Symmetry lets the spins cant when they lie along some of these directions. The projected form leaves out the energy of that canting, which can exceed the whole anisotropy, and reverse its sign.", "The finest k-mesh has 23,328 points. The directions' energies are summed on it by tetrahedra, which have no smearing but converge more slowly with the k-mesh. The density, the spin and orbital moments and the elements' shares have a Gaussian smearing of 0.1 eV. The PAW data and the cutoff, of 627 eV, are the defaults of the DFT code."]}, "run_times": {"this_property": ["r²SCAN single point (4 atoms, 864 k-points, spin-polarised): 25 s on 4 vCPUs (Intel Xeon).", "NumPy and SciPy, dipolar sum over the spin density: 3 s on 4 vCPUs (Intel Xeon).", "r²SCAN single point with force-theorem magnetic anisotropy, continued from the converged state, 2 runs (4 atoms, 864 k-points, spin-polarised): 2.5 min (6,912-point k-mesh for the non-self-consistent bands) and 4.0 min (23,328-point k-mesh for the non-self-consistent bands) on 4 vCPUs (Intel Xeon).", "Together these used 28 vCPU-minutes."]}}